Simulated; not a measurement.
{"formula": "LiGdCl4", "space_group": "I4_1/a", "property": "refractive index and optical absorption", "method": {"name": "r²SCAN by independent particles, moved to HSE06's gap, without excitons, local fields, phonons or spin–orbit coupling", "program": "dft", "known_error": "We have no test on magnets, and in our tests on 54 other crystals with direct gaps over 1.2 eV, it missed the refractive index measured below the gap by 3% on average."}, "notes": ["In a magnet one shift for all transitions is crude, and those within an ion's own shell, which colour many such crystals, are missing. r²SCAN misplaces the f levels of Gd, so the transitions from or to them are unreliable.", "The onsets rest on HSE06's gap, which is too narrow in such halides, and leave out excitons, which lower a real edge and so take back part of that error. In our tests on five, that gap lay from 1.5 eV under the measured edge of absorption to 0.3 above it.", "The remaining notes are on the crystal's structure and ground state.", "The gap of a halide in r²SCAN is typically 25 to 35% too narrow, by our tests.", "r²SCAN can choose the wrong magnetic order, or give one to a crystal that really has none."], "caution": "The crystal's structure or ground state is in some doubt; see the notes after the results.", "values": {"refractive_index_at_long_wavelengths": 1.75, "electronic_permittivity": 3.08, "refractive_index_at_589_nm": 1.78, "refractive_index_at_589_nm_by_polarisation": {"across c": 1.77, "along c": 1.79}, "birefringence_at_long_wavelengths": 0.013, "birefringence_at_589_nm": 0.014, "abbe_number": 52, "onset_of_direct_absorption_at_1_per_μm_eV": 5.85, "onset_above_band_gap_eV": 0.06, "onset_of_direct_absorption_at_10_per_μm_eV": 5.97, "direct_absorption_at_589_nm_per_μm": 0, "efficiency_of_an_ideal_solar_cell_0.5_μm_thick_by_direct_absorption_percent": 0.0}, "structure": {"origin_choice": 2, "cell": {"a": 6.465, "c": 13.201}, "sites": [["Li", "4a", 0, 0.25, 0.125], ["Gd", "4b", 0, 0.25, 0.625], ["Cl", "16f", 0.1702, 0.0322, 0.7952]], "relaxed_in": "r²SCAN", "starting_structure": "a measured one from the Crystallography Open Database"}, "ground_state": {"method": "r²SCAN", "program": "dft", "energy_above_hull_meV_per_atom": 1, "magnetic_order": "ferromagnetic", "kind_of_order_is_decided_in_this_method": false}, "notes_on_the_results": {"notes": ["Every transition is moved up by 2.22 eV, which makes the least direct gap 5.81 eV, as in HSE06. That is also its band gap, to within 0.02 eV.", "The transition across r²SCAN's least direct gap, at Γ, is weak: its Kane energy 2|p|²/m is 0.03 eV, as a mean over polarisations (0.04 across c and 0.03 along c). That is summed over the 3 transitions within about 0.03 eV of the lowest. The first transition at that point whose mean Kane energy is 1 eV or more lies 1.54 eV higher.", "The polarisations' onsets lie close together: their spread, from where one reaches 1 per μm to where all do, is 0.01 eV.", "Up to 13 eV, the mean ε₂, smoothed, has peaks of 0.51 at 6.0 eV, 0.74 at 7.4 eV and 5.2 at 10.1 eV.", "The remaining notes are on the crystal's structure and ground state.", "Learned potentials relaxed some other structures of this formula and put them higher, and DFT didn't calculate them, so one may still be lower.", "The magnetic order is undecided, since the lowest states are too close to rank with confidence."]}, "run_times": {"this_property": ["HSE06 single point with band energies (12 atoms, 16 k-points, bands at 4 k-points, spin-polarised): 18 s on 16 vCPUs (AMD EPYC).", "r²SCAN single point with independent-particle optics, 2 runs (12 atoms, 128 k-points, spin-polarised): 1.9 min (1 k-point for the optics, 51 empty bands) and 7.4 min (76 empty bands) on 4 vCPUs (AMD EPYC).", "Together these used 42 vCPU-minutes."]}}